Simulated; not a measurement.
{"formula": "Li2TaNbO4", "space_group": "P-6m2", "property": "lattice thermal conductivity", "of": {"temperature_K": 300}, "method": {"name": "the phonons' Boltzmann equation with three-phonon, four-phonon and isotope scattering, and wave-like tunnelling between branches, on forces from r²SCAN", "program": "The DFT code, phono3py 4.13 and FourPhonon 1.3, with our own scripts for the force constants", "known_error": "In our test of r²SCAN near 300 K on 44 crystals that are bonded in three dimensions, it lay typically 13% above single crystals' measured values and 50% above polycrystals', and one in ten was off by a factor of 2."}, "notes": ["Ta and Nb are ordered here on sites with like surroundings, over which a real sample may mix them at random. The conductivity is the ordered model's. Scattering by disorder is left out, so the disordered alloy's may be several times lower, above all where it mixes unlike masses.", "The conductivity is a mean over directions, for the perfect lattice as it is at 0 K, whether or not that survives to this temperature.", "The force constants were fitted to the forces in 108 randomly displaced supercells, with Born charges found by perturbation theory with r²SCAN.", "The strongest bonds set the cubic forces' share, which says little of a loosely held atom.", "The carriers' medians are weighted by the heat that each mode carries, and that of the free path needn't be the product of the other two. These medians follow whichever modes still carry the heat, so more scattering can raise them.", "The carriers' speed along a direction is only its part that way, and the figures that name no direction are of the mean.", "Branches are counted from the lowest at each wavevector.", "The phonons' mesh has 1,445 wavevectors, and a listed mode's share of the heat is that of all its equivalent wavevectors together. The modes nearest Γ also stand for the longer waves that the mesh misses, so their shares, and those of the lowest frequencies, depend on the mesh.", "Tunnelling between branches is in the conductivity, and is left out of the shares of the heat and of the medians.", "The grains' walls are taken to scatter every phonon. The values by axis within one grain include tunnelling.", "An element's sites are numbered in the order in which the structure lists them.", "Wavevectors q are in the reciprocal axes of the conventional cell.", "The values leave out spin–orbit coupling.", "The remaining notes are on the crystal's structure and ground state.", "The gap in r²SCAN is typically 20 to 30% too narrow, by our tests."], "values": {"conductivity_W_per_m_K": 20, "conductivity_by_axis_W_per_m_K": {"a": 28, "b": 28, "c": 4.1}, "isotopically_pure_conductivity_W_per_m_K": 20, "conductivity_in_100_nm_grains_W_per_m_K": 15, "conductivity_by_axis_within_one_100_nm_grain_W_per_m_K": {"a": 22, "b": 22, "c": 2.0}, "frequency_below_which_heat_is_carried_in_100_nm_grains_cm-1": {"50%": 180, "90%": 299}, "percent_of_heat_by_the_lowest_three_branches_in_100_nm_grains": 42, "lattice_thermal_diffusivity_mm2_per_s": 6.2, "isochoric_heat_capacity_MJ_per_m3_K": 3.27, "heat_carriers": {"median_free_path_nm": 25, "median_speed_km_per_s": 3.9, "median_lifetime_ps": 6.0, "percent_of_heat_capacity_that_carries_half_the_heat": 4.5}, "heat_carriers_along_the_best_direction": {"median_speed_km_per_s": 3.3, "median_lifetime_ps": 5.9, "percent_of_heat_capacity_that_carries_half_the_heat": 3.1}, "heat_carriers_along_the_worst_direction": {"median_speed_km_per_s": 3.7, "median_lifetime_ps": 34, "percent_of_heat_capacity_that_carries_half_the_heat": 0.06}, "frequency_below_which_heat_is_carried_cm-1": {"50%": 173, "90%": 277}, "percent_of_heat_by_frequency_cm-1": {"0 to 50": 8, "50 to 100": 16, "100 to 150": 16, "150 to 200": 27, "200 to 250": 18, "250 to 300": 7, "300 to 350": 3, "over 350": 4}, "percent_of_heat_by_branch": {"1": 9, "2": 23, "3": 14, "4": 14, "5": 20, "6": 8, "7 to 24": 12}, "modes_that_carry_the_most_heat": [{"branch": 3, "at": "q = (1/17, 0, 0)", "equivalent_wavevectors": 6, "frequency_cm-1": 59, "speed_km_per_s": 7.1, "lifetime_ps": 23, "percent_of_heat": 2.5}, {"branch": 2, "at": "q = (1/17, 0, 1/5)", "equivalent_wavevectors": 12, "frequency_cm-1": 41, "speed_km_per_s": 4.2, "lifetime_ps": 37, "percent_of_heat": 2.3}, {"branch": 2, "at": "q = (1/17, 0, 0)", "equivalent_wavevectors": 6, "frequency_cm-1": 36, "speed_km_per_s": 4.5, "lifetime_ps": 41, "percent_of_heat": 1.8}, {"branch": 3, "at": "q = (1/17, 0, 1/5)", "equivalent_wavevectors": 12, "frequency_cm-1": 63, "speed_km_per_s": 6.3, "lifetime_ps": 12, "percent_of_heat": 1.7}, {"branch": 3, "at": "q = (0, 0, 1/5)", "equivalent_wavevectors": 2, "frequency_cm-1": 37, "speed_km_per_s": 5.6, "lifetime_ps": 79, "percent_of_heat": 1.5}, {"branch": 1, "at": "q = (1/17, 0, 1/5)", "equivalent_wavevectors": 12, "frequency_cm-1": 40, "speed_km_per_s": 4.2, "lifetime_ps": 22, "percent_of_heat": 1.3}, {"branch": 5, "at": "q = (3/17, 1/17, 1/5)", "equivalent_wavevectors": 24, "frequency_cm-1": 178, "speed_km_per_s": 4.6, "lifetime_ps": 12, "percent_of_heat": 1.2}, {"branch": 2, "at": "q = (1/17, 0, 2/5)", "equivalent_wavevectors": 12, "frequency_cm-1": 60, "speed_km_per_s": 4.3, "lifetime_ps": 21, "percent_of_heat": 1.1}], "heat_capacity_weighted_anharmonic_linewidth_percent_of_frequency": 1.6, "cubic_forces_at_classical_thermal_displacements_percent_of_harmonic": 11, "four_phonon_percent_of_heat_carrying_phonons_scattering": 13, "tunnelling_percent_of_conductivity": 1}, "structure": {"cell": {"a": 2.897, "c": 10.46}, "sites": [["Li", "2g", 0, 0, 0.2504], ["Ta", "1c", "1/3", "2/3", 0], ["Nb", "1f", "2/3", "1/3", 0.5], ["O", "2h", "1/3", "2/3", 0.3733], ["O", "2i", "2/3", "1/3", 0.1274]], "relaxed_in": "r²SCAN", "starting_structure": "a calculated one from the Open Quantum Materials Database"}, "ground_state": {"method": "r²SCAN", "program": "dft", "energy_above_hull_meV_per_atom": 0, "magnetic_order": "none"}, "notes_on_the_results": {"notes": ["The conductivity would be 20% higher without four-phonon scattering, and 2% lower in the relaxation-time approximation.", "Our own correction for the longest sound waves, which phono3py's mesh samples poorly, gives 5% of the conductivity.", "By the fitted force constants, the lowest optical mode at Γ is 63 cm⁻¹, moving the atoms mostly perpendicular to c, with 47% of its kinetic energy on Nb, 34% on Ta and 19% on O (14% on O1); and the lowest mode of the waves that double the cell, at A, is 38 cm⁻¹, moving the atoms mostly perpendicular to c, with 85% of its kinetic energy on Ta and 14% on O (14% on O2). Under 40 cm⁻¹ the fit can be off by tens of cm⁻¹, and can hide a weak instability. A mode can be low because its atoms are heavy, so these shares needn't show which atom is held most loosely.", "A separate calculation of its harmonic spectrum, by frozen waves, found no imaginary mode at its own wavevectors."]}, "run_times": {"this_property": ["Drawing of randomly displaced supercells: 1 s on 4 vCPUs (Intel Xeon).", "r²SCAN single point, 56 runs: from 5 s (24 atoms, 75 k-points) to 24 s (40 atoms, 24 k-points) on 16 vCPUs, summing to 12 min.", "r²SCAN single point, 56 runs: from 13 s (24 atoms, 32 k-points) to 30 s (32 atoms, 24 k-points) on 4 vCPUs (Intel Xeon), summing to 20 min.", "r²SCAN DFPT permittivity and Born charges with their ground state (8 atoms, 243 k-points, further k-points of its own for the field's response): 31 s on 4 vCPUs (Intel Xeon).", "phono3py and FourPhonon, phonon Boltzmann transport with three-phonon scattering and randomly sampled four-phonon processes, after a fit of force constants to given forces (8 atoms, 1,445 three-phonon q-points): 4.2 min on 16 vCPUs (Intel Xeon).", "Together these used 5.7 vCPU-hours."]}}